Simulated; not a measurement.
{"formula": "Bi2Ga4O9", "space_group": "Pbam", "property": "relaxed structure and ground state", "method": {"name": "r²SCAN", "program": "dft", "spin_orbit_shift_from": {"band gap": "r²SCAN+SOC", "formation energy": "r²SCAN+SOC"}, "in_general": "The crystal is relaxed with density functional theory in a plane-wave PAW code, using r²SCAN, a meta-GGA functional, with spin. DFT starts from a learned potential's guess (PET-MAD or PET-OMat) where that lies near the starting structure, and from the starting structure too where the guess goes far. A few collinear magnetic orders are tried wherever a moment survives, and the relaxation keeps the starting symmetry unless such an order lowers it. All this is at 0 K, for perfectly ordered crystals, without zero-point energy, spin–orbit coupling, a Hubbard U or long-range dispersion forces.", "caveats": ["The edges weren't searched for, so the gap with spin–orbit coupling may be narrower."]}, "values": {"volume_Å3_per_atom": 13.03, "density_g_per_cm3": 7.14, "formation_energy_eV_per_atom": -1.841, "cohesive_energy_eV_per_atom": 4.61, "band_gap_eV": 3.43, "least_direct_gap_eV": 3.45, "formation_energy_with_spin_orbit_eV_per_atom": -1.783, "band_gap_with_spin_orbit_eV": 3.27, "magnetic_order": "none"}, "structure": {"cell": {"a": 7.965, "b": 8.311, "c": 5.906}, "sites": [["Bi", "4g", 0.1748, 0.3297, 0], ["Ga", "4e", 0, 0, 0.2582], ["Ga", "4h", 0.1493, 0.6632, 0.5], ["O", "2d", 0, 0.5, 0.5], ["O", "4g", 0.1473, 0.0685, 0], ["O", "4h", 0.1321, 0.0926, 0.5], ["O", "8i", 0.1301, 0.7929, 0.2433]], "relaxed_in": "r²SCAN", "starting_structure": "a measured one from the Crystallography Open Database", "before_relaxation": {"space_group": "Pbam", "cell": {"a": 7.93, "b": 8.305, "c": 5.898}, "sites": [["Bi", "4g", 0.1744, 0.3284, 0], ["Ga", "4e", 0, 0, 0.2588], ["Ga", "4h", 0.1482, 0.6622, 0.5], ["O", "2d", 0, 0.5, 0.5], ["O", "4g", 0.1471, 0.0722, 0], ["O", "4h", 0.1341, 0.0935, 0.5], ["O", "8i", 0.1305, 0.7922, 0.2432]]}}, "measured": ["Measured at 300 K: a = 7.930 Å, b = 8.305 Å and c = 5.898 Å (Liu et al., Inorganic Chemistry, 2015; COD 4342602). The relaxed volume is 0.7% larger. In the measured cell, the relaxed fractional coordinates put every atom within 0.04 Å of its measured place."], "notes_on_the_results": {"notes": ["Relaxed Bi₂Ga₄O₉: space group Pbam, 30 atoms in the primitive cell, 13.03 Å³ per atom, 7.14 g/cm³", "Neighbours: Bi has 6 O (4 at 2.14 to 2.44 and 2 at 3.00 Å) [4 more O at 3.56 to 3.57 Å]. Ga1 has 6 O (2 at 1.93 and 4 at 2.01 Å) [GaO₆ octahedron, angles 81 to 97°]. Ga2 has 4 O (1 at 1.80, 1 at 1.84 and 2 at 1.87 Å) [GaO₄ tetrahedron, angles 105 to 113°]. O1 has 2 Ga at 1.80 Å (180° apart). O2 has 2 Ga at 2.01 Å and 2 Bi at 2.18 and 2.44 Å. O3 has 3 Ga (1 at 1.84 and 2 at 1.93 Å). O4 has 2 Ga at 1.87 and 2.01 Å and 2 Bi at 2.14 and 3.00 Å. The shortest Ga–Ga distance is 2.86 Å, Bi–Ga 3.32 Å and Bi–Bi 3.97 Å.", "Formation energy: −1.841 eV per atom, from rhombohedral Bi (space group R-3m), α-Ga (space group Cmce) and O₂ molecules.", "Magnetism: no moments survive from a start with parallel spins.", "Band gap (r²SCAN): 3.43 eV, indirect, from a point near k = (0, 0.22, 0) to the zone-boundary point k = (0, 0, 0.5). The least direct gap is 3.45 eV, at the zone-boundary point k = (0, 0, 0.5). Here k is in the reciprocal axes of the conventional cell.", "Band gap in r²SCAN, with spin–orbit coupling: 3.27 eV, against 3.43 eV without it. The edges weren't searched for, so the gap with it may be narrower. With it the least direct gap is 3.31 eV.", "In r²SCAN the coupling raises the formation energy by 0.058 eV per atom, to −1.783."]}, "run_times": {"this_calculation": ["r²SCAN single point, 3 runs (30 atoms): from 10 s (16 k-points) to 23 s (24 k-points, spin-polarised) on 4 vCPUs, summing to 52 s.", "r²SCAN relaxation (30 atoms, 24 k-points, 5 steps): 17 s on 4 vCPUs (AMD EPYC 9R45).", "r²SCAN single point with band energies, 2 runs (30 atoms, 24 k-points): 29 s (bands at 56 k-points) and 1.8 min (bands at 29 k-points) on 4 vCPUs (AMD EPYC).", "r²SCAN+SOC single point with band energies (30 atoms, 16 k-points, bands at 15 k-points): 52 s on 4 vCPUs (Intel Xeon 6975P-C).", "Together these used 17 vCPU-minutes."]}}